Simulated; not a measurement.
{"series": "Core levels after adsorption of the carboxylic acids, RCOOH, on bare Cu₂O(111)", "what_changes": "the group R", "about": "These values are gathered from the members' own records, and the series may have further members that aren't given here. A pair of members is compared in the methods that have both. The methods disagree on it if two put it in opposite orders, each by more than any stated margin, and it's otherwise too close to tell if one is within that margin. Signs are counted likewise. A percentage is null where the mean size is within the margin. Agreement between methods doesn't show that they're right.", "quantities": [{"quantity": "O 1s binding energy from the clean face's vacuum level, in eV", "methods_and_checks": ["Plane-wave PAW DFT in VASP 6.6.1, as the difference of total energies with and without a core hole, corrected on a surface for the hole's periodic images. Each functional takes the same structure, which r²SCAN+rVV10 in our DFT code relaxed, mostly from a learned potential's proposal. Each element's binding energies are tied to one measured line, so the functionals' agreement on their size shows little, and it's their changes between members that test them. The runs have a frozen core, and on our test molecules r²SCAN's 2p shifts of Al, Si, P and S were on average 6 to 7% larger than all-electron PySCF's, by up to 0.6 eV, and some metals' were off by as large a share or more. A small shift whose initial- and final-state parts nearly cancel can be off by a larger one. A member with unlike atoms of an element gives the sort that its note names. Unless the quantity names an element, that atom can be of another element from one member to the next, as the one that binds comes first. Outside metals each face has its own zero, its vacuum level, so a change of binding energy between faces includes that of their potentials, and spectra wouldn't show it as it stands. Members can differ in their site and coverage, and their own records have the known errors."], "members": [{"member": "HCOOH", "note": "1s of O in HCOOH, bonded to C, and to Cu of the surface; its own record has a doubt; its sort is unchecked against measurements", "r²SCAN": 537.8, "HSE06": 537.78, "PBEsol": 537.86}, {"member": "AcOH", "note": "1s of O in AcOH, bonded to C, and to Cu of the surface; its own record has a doubt; its sort is unchecked against measurements", "r²SCAN": 538.02, "HSE06": 538.05, "PBEsol": 538.05}], "agreement": {"margin": 0.1, "all methods": {"on_each_member's_sign": {"agree": 2, "disagree": 0}, "on_each_pair's_order": {"agree": 1, "disagree": 0}}, "HSE06 against r²SCAN": {"on_each_member's_sign": {"agree": 2, "disagree": 0}, "on_each_pair's_order": {"agree": 1, "disagree": 0}, "mean_difference": 0.005, "mean_absolute_difference_as_percent_of_the_mean_size": 0.0, "mean_absolute_difference_in_changes_between_members_as_percent_of_their_mean_size": 22.7}, "PBEsol against r²SCAN": {"on_each_member's_sign": {"agree": 2, "disagree": 0}, "on_each_pair's_order": {"agree": 1, "disagree": 0}, "mean_difference": 0.045, "mean_absolute_difference_as_percent_of_the_mean_size": 0.0, "mean_absolute_difference_in_changes_between_members_as_percent_of_their_mean_size": 13.6}}}, {"quantity": "shift of the named atom's line from the free molecule's, in eV", "methods_and_checks": ["Plane-wave PAW DFT in VASP 6.6.1, as the difference of total energies with and without a core hole, corrected on a surface for the hole's periodic images. Each functional takes the same structure, which r²SCAN+rVV10 in our DFT code relaxed, mostly from a learned potential's proposal. Each element's binding energies are tied to one measured line, so the functionals' agreement on their size shows little, and it's their changes between members that test them. The runs have a frozen core, and on our test molecules r²SCAN's 2p shifts of Al, Si, P and S were on average 6 to 7% larger than all-electron PySCF's, by up to 0.6 eV, and some metals' were off by as large a share or more. A small shift whose initial- and final-state parts nearly cancel can be off by a larger one. A member with unlike atoms of an element gives the sort that its note names. Unless the quantity names an element, that atom can be of another element from one member to the next, as the one that binds comes first. Outside metals each face has its own zero, its vacuum level, so a change of binding energy between faces includes that of their potentials, and spectra wouldn't show it as it stands. Members can differ in their site and coverage, and their own records have the known errors."], "members": [{"member": "HCOOH", "note": "1s of O in HCOOH, bonded to C, and to Cu of the surface; counted from free HCOOH's O bonded to C; its own record has a doubt; its sort is unchecked against measurements", "r²SCAN": -1.08, "HSE06": -1.09, "PBEsol": -1.1}, {"member": "AcOH", "note": "1s of O in AcOH, bonded to C, and to Cu of the surface; counted from free AcOH's O bonded to C; its own record has a doubt; its sort is unchecked against measurements", "r²SCAN": -0.17, "HSE06": -0.15, "PBEsol": -0.21}], "agreement": {"margin": 0.1, "all methods": {"on_each_member's_sign": {"agree": 2, "disagree": 0}, "on_each_pair's_order": {"agree": 1, "disagree": 0}}, "HSE06 against r²SCAN": {"on_each_member's_sign": {"agree": 2, "disagree": 0}, "on_each_pair's_order": {"agree": 1, "disagree": 0}, "mean_difference": 0.005, "mean_absolute_difference_as_percent_of_the_mean_size": 2.4, "mean_absolute_difference_in_changes_between_members_as_percent_of_their_mean_size": 3.3}, "PBEsol against r²SCAN": {"on_each_member's_sign": {"agree": 2, "disagree": 0}, "on_each_pair's_order": {"agree": 1, "disagree": 0}, "mean_difference": -0.03, "mean_absolute_difference_as_percent_of_the_mean_size": 4.8, "mean_absolute_difference_in_changes_between_members_as_percent_of_their_mean_size": 2.2}}}, {"quantity": "C 1s binding energy from the clean face's vacuum level, in eV", "methods_and_checks": ["Plane-wave PAW DFT in VASP 6.6.1, as the difference of total energies with and without a core hole, corrected on a surface for the hole's periodic images. Each functional takes the same structure, which r²SCAN+rVV10 in our DFT code relaxed, mostly from a learned potential's proposal. Each element's binding energies are tied to one measured line, so the functionals' agreement on their size shows little, and it's their changes between members that test them. The runs have a frozen core, and on our test molecules r²SCAN's 2p shifts of Al, Si, P and S were on average 6 to 7% larger than all-electron PySCF's, by up to 0.6 eV, and some metals' were off by as large a share or more. A small shift whose initial- and final-state parts nearly cancel can be off by a larger one. A member with unlike atoms of an element gives the sort that its note names. Unless the quantity names an element, that atom can be of another element from one member to the next, as the one that binds comes first. Outside metals each face has its own zero, its vacuum level, so a change of binding energy between faces includes that of their potentials, and spectra wouldn't show it as it stands. Members can differ in their site and coverage, and their own records have the known errors."], "members": [{"member": "HCOOH", "note": "1s of C in HCOOH, bonded to H and 2 O; its own record has a doubt; its sort is unchecked against measurements. Its energy was slow to settle, probably as electrons drifted into a level that the hole pulls down, so every functional's value may include some or all of that transfer.", "r²SCAN": 293.04, "HSE06": 293.7, "PBEsol": 292.93}, {"member": "AcOH", "note": "1s of C in AcOH, bonded to 2 O and C; its own record has a doubt; its sort is unchecked against measurements. Its energy was slow to settle, probably as electrons drifted into a level that the hole pulls down, so every functional's value may include some or all of that transfer.", "r²SCAN": 293.4, "HSE06": 294.09, "PBEsol": 293.33}], "agreement": {"margin": 0.1, "all methods": {"on_each_member's_sign": {"agree": 2, "disagree": 0}, "on_each_pair's_order": {"agree": 1, "disagree": 0}}, "HSE06 against r²SCAN": {"on_each_member's_sign": {"agree": 2, "disagree": 0}, "on_each_pair's_order": {"agree": 1, "disagree": 0}, "mean_difference": 0.675, "mean_absolute_difference_as_percent_of_the_mean_size": 0.2, "mean_absolute_difference_in_changes_between_members_as_percent_of_their_mean_size": 8.3}, "PBEsol against r²SCAN": {"on_each_member's_sign": {"agree": 2, "disagree": 0}, "on_each_pair's_order": {"agree": 1, "disagree": 0}, "mean_difference": -0.09, "mean_absolute_difference_as_percent_of_the_mean_size": 0.0, "mean_absolute_difference_in_changes_between_members_as_percent_of_their_mean_size": 11.1}}}, {"quantity": "shift from the substrate's own line, of a surface atom that the species has changed, in eV", "methods_and_checks": ["Plane-wave PAW DFT in VASP 6.6.1, as the difference of total energies with and without a core hole, corrected on a surface for the hole's periodic images. Each functional takes the same structure, which r²SCAN+rVV10 in our DFT code relaxed, mostly from a learned potential's proposal. Each element's binding energies are tied to one measured line, so the functionals' agreement on their size shows little, and it's their changes between members that test them. The runs have a frozen core, and on our test molecules r²SCAN's 2p shifts of Al, Si, P and S were on average 6 to 7% larger than all-electron PySCF's, by up to 0.6 eV, and some metals' were off by as large a share or more. A small shift whose initial- and final-state parts nearly cancel can be off by a larger one. A member with unlike atoms of an element gives the sort that its note names. Unless the quantity names an element, that atom can be of another element from one member to the next, as the one that binds comes first. Outside metals each face has its own zero, its vacuum level, so a change of binding energy between faces includes that of their potentials, and spectra wouldn't show it as it stands. Members can differ in their site and coverage, and their own records have the known errors."], "members": [{"member": "HCOOH", "note": "2p3/2 of surface Cu bonded to O, and to O of the species; its own record has a doubt; its sort is unchecked against measurements", "r²SCAN": 0.21, "HSE06": 0.2, "PBEsol": 0.22}, {"member": "AcOH", "note": "2p3/2 of surface Cu bonded to O, and to O of the species; its own record has a doubt; its sort is unchecked against measurements", "r²SCAN": 0.27, "HSE06": 0.29, "PBEsol": 0.28}], "agreement": {"margin": 0.1, "all methods": {"on_each_member's_sign": {"agree": 2, "disagree": 0}, "on_each_pair's_order": {"agree": 0, "disagree": 0, "too_close_to_tell": 1}}, "HSE06 against r²SCAN": {"on_each_member's_sign": {"agree": 2, "disagree": 0}, "on_each_pair's_order": {"agree": 0, "disagree": 0, "too_close_to_tell": 1}, "mean_difference": 0.005, "mean_absolute_difference_as_percent_of_the_mean_size": 6.2, "mean_absolute_difference_in_changes_between_members_as_percent_of_their_mean_size": null}, "PBEsol against r²SCAN": {"on_each_member's_sign": {"agree": 2, "disagree": 0}, "on_each_pair's_order": {"agree": 0, "disagree": 0, "too_close_to_tell": 1}, "mean_difference": 0.01, "mean_absolute_difference_as_percent_of_the_mean_size": 4.2, "mean_absolute_difference_in_changes_between_members_as_percent_of_their_mean_size": null}}}]}